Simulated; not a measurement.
{"material": "amorphous Ge₃₂Se₆₈", "nominal_atomic_percent": {"Ge": 32.0, "Se": 68.0}, "how_its_cells_were_made": "A learned potential (a NEP) cooled 6 melts of about 100 atoms (starting temperature 1200 K) at 0.7 K/ps, under 0.3 GPa, and another, PET-MAD, annealed them. VASP, in r²SCAN+rVV10 without spin, then relaxed each glass's atoms and volume at 0 K. The melts were cooled under a load, which was chosen to bring six trial glasses near their measured densities. So fast a quench leaves more disorder than a real glass has, and the composition may really crystallise or unmix.", "cell": "Number 5 of 6. One cell's values scatter about the glass's.", "atoms_in_the_cell": {"Ge": 32, "Se": 68}, "structure": {"method": "A learned potential's quench, last relaxed in r²SCAN+rVV10 by our DFT code.", "cubic_cell_side_angstrom": 14.544, "positions_angstrom": {"Ge": [[6.24, 8.56, 10.94], [11.61, 7.78, 4.7], [3.67, 5.77, 2.68], [6.54, 10.62, 7.17], [4.59, 12.71, 4.98], [2.99, 3.1, 4.5], [10.9, 4.35, 5.28], [14.07, 4.39, 14.28], [11.09, 13.3, 2.39], [12.47, 3.83, 8.43], [5.94, 5.71, 8.69], [13.22, 10.55, 12.91], [14.33, 6.75, 6.86], [13.2, 10.92, 6.05], [8.67, 0.18, 3.35], [2.93, 11.13, 2.2], [7.96, 11.54, 9.69], [5.78, 7.52, 5.38], [2.28, 0.68, 6.29], [0.42, 9.56, 7.25], [0.2, 12.79, 8.52], [14.35, 4.43, 2.77], [12.94, 4.02, 11.43], [8.64, 6.3, 3.26], [9.29, 0.46, 14.43], [4.56, 3.73, 10.52], [10.54, 9.05, 13.64], [4.83, 1.31, 12.7], [3.98, 12.94, 0.01], [7.93, 7.43, 14.23], [1.23, 12.04, 12.06], [8.01, 14.38, 11.71]], "Se": [[2.17, 13.27, 1.49], [7.93, 8.16, 4.53], [2.49, 1.34, 12.36], [10.92, 6.38, 6.48], [8.79, 10.3, 7.86], [1.55, 9.41, 1.27], [5.72, 5.35, 6.31], [11.55, 14.44, 0.36], [2.97, 6.02, 0.43], [10.81, 6.96, 2.62], [5.04, 8.79, 7.26], [12.67, 9.07, 0.14], [4.34, 7.84, 3.48], [0.46, 4.97, 12.2], [8.79, 12.54, 2.42], [2.8, 11.22, 4.56], [7.38, 5.76, 1.32], [12.55, 11.94, 8.15], [1.71, 5.15, 4.19], [4.03, 13.78, 7.04], [14.26, 12.47, 13.83], [13.17, 2.17, 9.97], [5.34, 3.61, 12.76], [5.82, 12.12, 8.84], [5.21, 0.42, 0.26], [8.14, 13.06, 13.69], [0.7, 13.82, 10.53], [6.43, 3.41, 9.1], [8.35, 1.77, 1.61], [6.96, 0.7, 4.93], [3.57, 11.85, 12.47], [5.11, 11.23, 1.28], [8.75, 4.15, 4.31], [10.8, 2.81, 7.09], [7.61, 7.15, 9.52], [12.01, 3.49, 13.53], [4.17, 9.17, 10.26], [13.38, 8.21, 8.46], [1.93, 7.79, 6.74], [2.74, 2.18, 10.17], [7.7, 10.33, 11.7], [0.4, 9.93, 11.39], [14.5, 4.45, 7.32], [0.11, 0.15, 7.05], [10.87, 0.18, 4.3], [11.05, 10.62, 11.93], [9.11, 1.8, 12.47], [13.8, 12.72, 4.54], [12.68, 3.28, 3.98], [9.85, 6.9, 12.93], [5.92, 7.33, 13.02], [6.63, 11.51, 5.0], [8.69, 9.52, 0.53], [5.84, 0.22, 10.83], [3.32, 2.79, 6.81], [4.82, 3.71, 3.11], [13.84, 6.18, 1.3], [3.31, 8.3, 0.07], [11.12, 10.03, 5.26], [12.95, 11.82, 2.55], [9.3, 13.47, 9.95], [0.66, 2.86, 1.19], [1.86, 11.15, 8.19], [13.92, 7.48, 4.56], [11.69, 5.44, 9.99], [5.17, 0.03, 3.55], [3.91, 5.92, 9.94], [1.73, 1.18, 4.01]]}}, "density": {"method": "The volume that VASP's r²SCAN+rVV10 gave after the learned potential's quench.", "known_error": "It was about 4% under the measured density in 32 chalcogenide glasses and films.", "g_per_cm3": 4.15}, "thermal_conductivity": {"method": "Calculated by the harmonic theory of Allen and Feldman, in r²SCAN+rVV10 without spin, by our plane-wave PAW DFT code. That relaxed the cell's atoms again at its volume, to 0.003 eV/Å, and found its force constants by perturbation theory, at 300 eV and Γ. They were interpolated to 4×4×4 wavevectors, with the long-ranged forces of the Born charges. A mode's diffusivity sums its couplings to the others by the heat flux, and we gave that sum's delta function a Gaussian's standard deviation of 0.42 meV, which is four spacings of the lower half of the modes. The modes have Bose–Einstein statistics, and the structure is frozen at every temperature. Anharmonicity, the long free paths of sound waves, any electrons' heat and a film's interfaces are left out.", "known_error": "It usually reads low, and it failed its check on changes. For about 35 chalcogenide glasses and films at room temperature, it gave a median of about 0.75 of the measured value, and 0.6 to 1.15 for eight in ten. Most bulk selenides read about 0.7, as did Ge₂Sb₂Te₅, the best-measured film, while one laboratory's films and two Te-rich glasses mostly read high. It followed the changes among bulk Ge–Ga–Se glasses, but among like tellurides it did worse than assuming none. Other temperatures are unchecked, and many such glasses soften or crystallise below 600 K.", "at_300_k_w_per_m_k": 0.155, "along_x_y_and_z_at_300_k_w_per_m_k": [0.128, 0.138, 0.199], "by_temperature_w_per_m_k": {"100 K": 0.134, "150 K": 0.145, "200 K": 0.15, "250 K": 0.153, "300 K": 0.155, "400 K": 0.157, "500 K": 0.158, "600 K": 0.158}}, "dielectric_response": {"method": "Perturbation theory in r²SCAN+rVV10 by our DFT code, on one shifted k-point, with the ions' part from the harmonic modes at Γ. One soft mode can dominate that part in a cell.", "known_error": "These weren't checked against measurements, and defect levels in a quenched cell's gap can inflate them. In 99 chalcogenide cells the electronic constant was a median 6% above that of a method in VASP, and the static one 9%.", "electronic_dielectric_constant": 6.19, "static_dielectric_constant": 8.85, "mean_born_charges_e": {"Ge": 2.34, "Se": -1.1}}, "run_times": ["r²SCAN+rVV10 relaxation, perturbation theory with a field and Allen–Feldman sums in our DFT code (100 atoms): 1,098 s on 16 vCPUs (AMD EPYC)."]}